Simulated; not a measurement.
{"formula": "VMn2NiP2", "space_group": "Pmc2_1", "property": "Bader charges", "method": {"name": "r²SCAN, with Bader's analysis of the density", "program": "our DFT code", "known_error": "In our tests on over 100 crystals, our DFT code's and VASP's mean charges of an element differed by 0.01 e in the median, and by about 0.3 e at most, in perchlorates, where our DFT code's match a calculation with all the electrons."}, "notes": ["Sites are numbered by element in the order of the structure's list, and are given only where an element's atoms differ by 0.05 e or more.", "A Bader charge is not an oxidation state: in a salt it's usually smaller, and in an alloy it also counts how the atoms share the space.", "Our own script averages the atoms' charges, and gives any maximum of the density on a bond between two like atoms of a non-metal or metalloid to those atoms.", "Electrons between the atoms, as in an electride, count as an atom's unless the density has a maximum there.", "The remaining notes are on the crystal's structure and ground state.", "A non-collinear magnetic order, of which none was calculated, may be lower.", "r²SCAN can give a metal moments that are too large, or that the real one lacks, and can choose the wrong order.", "r²SCAN's large moments on Mn made several metals' volumes over 5% too large in our tests."], "caution": "The crystal's structure or ground state is in some doubt; see the notes after the results.", "structure": {"cell": {"a": 3.563, "b": 6.868, "c": 5.994}, "sites": [["V", "2a", 0, 0.0779, 0], ["Mn", "2a", 0, 0.3097, 0.3953], ["Mn", "2b", 0.5, 0.4231, 0.0623], ["Ni", "2b", 0.5, 0.1801, 0.6742], ["P", "2a", 0, 0.3718, 0.7697], ["P", "2b", 0.5, 0.1224, 0.2967]], "relaxed_in": "r²SCAN", "starting_structure": "a calculated one, made by putting other elements into a structure from the Materials Project or the Crystallography Open Database and relaxing it with the learned potential PET-OMat"}, "values": {"mean_charges_e": {"V": 1.16, "Mn": 0.66, "Ni": -0.13, "P": -1.18}, "charges_of_unlike_sites_e": {"Mn1": 0.48, "Mn2": 0.84, "P1": -1.14, "P2": -1.21}, "mean_basin_volumes_Å3": {"V": 9.9, "Mn": 10.4, "Ni": 11.0, "P": 15.8}}, "ground_state": {"method": "r²SCAN", "program": "our DFT code", "energy_above_hull_meV_per_atom": 16, "magnetic_order": "antiferromagnetic"}, "notes_on_the_results": {"notes": ["The remaining notes are on the crystal's structure and ground state.", "In its magnetic order, a distortion strains the crystal by up to 0.4% and shifts atoms by up to 0.04 Å, which is averaged out in the structure that is given.", "The ground state's bands, in r²SCAN, touch or overlap only slightly, and that functional can close a real gap."]}, "run_times": {"this_property": ["Our DFT code, r²SCAN single point with Bader charges (24 atoms, 336 k-points, spin-polarised): 2.7 min on 16 vCPUs (AMD EPYC)."]}}